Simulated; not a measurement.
{"formula": "Sr2Cu9Al", "space_group": "Cmmm", "property": "electric field gradients and quadrupole couplings", "method": {"name": "r²SCAN", "program": "dft", "known_error": "In our tests on 74 crystals, 83 quadrupole couplings of various elements lay typically 10% from the measured ones, and within 25% four times in five, though small ones can be far off."}, "notes": ["The gradients are for atoms at rest. Vzz is the tensor's principal value of largest size. A coupling is the size of eQVzz/h, for the isotope's tabulated quadrupole moment Q (Stone, IAEA, INDC(NDS)-0833, 2021). A site's number counts its element's sites in the structure's order."], "caution": "Some of these results are doubtful; see the notes after them.", "values": {"sites": {"Sr": {"Vzz_1e21_V_per_m2": 6.81, "asymmetry": 0.12, "isotope": "87Sr", "quadrupole_coupling_size_MHz": 50.2, "highest_NQR_line_MHz": 8.36}, "Cu1": {"Vzz_1e21_V_per_m2": 5.44, "asymmetry": 0.27, "Vzz_axis": "along a", "isotope": "63Cu", "quadrupole_coupling_size_MHz": 28.9, "highest_NQR_line_MHz": 14.7}, "Cu2": {"Vzz_1e21_V_per_m2": 5.21, "asymmetry": 0.48, "Vzz_axis": "at 89° to its shortest bond (to Cu)", "isotope": "63Cu", "quadrupole_coupling_size_MHz": 27.7, "highest_NQR_line_MHz": 14.4}, "Cu3": {"Vzz_1e21_V_per_m2": 3.69, "asymmetry": 0.17, "Vzz_axis": "at 87° to its shortest bond (to Cu)", "isotope": "63Cu", "quadrupole_coupling_size_MHz": 19.6, "highest_NQR_line_MHz": 9.87}, "Cu4": {"Vzz_1e21_V_per_m2": -2.52, "asymmetry": 0.1, "Vzz_axis": "at 29° to its shortest bond (to Cu)", "isotope": "63Cu", "quadrupole_coupling_size_MHz": 13.4, "highest_NQR_line_MHz": 6.71}, "Al": {"Vzz_1e21_V_per_m2": 1.46, "asymmetry": 0.19, "isotope": "27Al", "quadrupole_coupling_size_MHz": 5.18, "highest_NQR_line_MHz": 1.54}}}, "structure": {"cell": {"a": 5.318, "b": 9.029, "c": 8.015}, "sites": [["Sr", "4k", 0, 0, 0.2421], ["Cu", "2b", 0.5, 0, 0], ["Cu", "4e", 0.25, 0.25, 0], ["Cu", "4f", 0.25, 0.25, 0.5], ["Cu", "8n", 0, 0.3351, 0.248], ["Al", "2c", 0.5, 0, 0.5]], "relaxed_in": "r²SCAN", "starting_structure": "a calculated one, made by putting other elements into a structure from the Materials Project or the Crystallography Open Database and relaxing it with the learned potential PET-OMat"}, "ground_state": {"method": "r²SCAN", "program": "dft", "energy_above_hull_meV_per_atom": 23, "magnetic_order": "none"}, "notes_on_the_results": {"notes": ["At Cu3, a coarser mesh of k-points changes the gradient by 6%.", "By Löwdin's projections, Cu1's d orbitals hold 9.78 electrons, and dxy + dx²−y² − (dxz + dyz)/2 − dz² is −0.01, with z along the axis of Vzz; Cu2's d orbitals hold 9.78 electrons, and dxy + dx²−y² − (dxz + dyz)/2 − dz² is −0.02, with z along the axis of Vzz; Cu3's d orbitals hold 9.76 electrons, and dxy + dx²−y² − (dxz + dyz)/2 − dz² is −0.01, with z along the axis of Vzz. These counts move charge from anions to cations, so they compare only between sites with like neighbours, and to about 0.03 electron. A positive imbalance makes Vzz more positive, but uneven p orbitals, which aren't counted, often outweigh it.", "At Sr and Al, a coarser mesh of k-points may change the gradient by up to a quarter, or by 0.04 × 10²¹ V/m² where it is small."]}, "run_times": {"this_property": ["r²SCAN single point with electric field gradients, 2 runs (12 atoms): 13 s (500 k-points) and 27 s (1,008 k-points) on 16 vCPUs (AMD EPYC).", "r²SCAN single point (12 atoms, 480 k-points): 18 s on 16 vCPUs (AMD EPYC).", "Together these used 15 vCPU-minutes."]}}